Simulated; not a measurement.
{"formula": "La2WO6", "space_group": "P2_12_12_1", "property": "point defect", "of": {"defect": "interstitial La"}, "method": {"name": "r²SCAN supercell at one k-point, searched from several starting structures in PBEsol, corrected for its size, and set against HSE06's band edges", "program": "VASP 6.6.1, with our DFT code for the band edges and the permittivity, our DFT code for the search for higher spins, and pydefect 0.10.1 for the correction"}, "notes": ["Charges from +3 to −1 were calculated, in a supercell of 144 atoms whose images lie 12.8 Å apart. There, at one mean-value k-point, away from Γ, VASP relaxed 14 defect structures with PBEsol, and then, with r²SCAN, the best at each charge that the defect held. A relaxation stops, often at its first step in the second functional, once it is predicted to gain under 4 meV more in the first or 8 meV in the second, and that gain is counted. One that runs out of steps may have up to 50 meV left. The size correction (after Kumagai and Oba) uses a static permittivity of 28 to 48 by axis.", "Where La has a partly filled d or f shell, its levels are less sure, since r²SCAN misplaces such a shell.", "The remaining notes are on the crystal's structure and ground state.", "In a wide-gap oxide of Ti, V, Nb, Ta, Mo or W, the gap in r²SCAN is typically 0 to 15% below the measured edge of absorption, by our tests."], "caution": "Some of these results are doubtful; see the notes after them.", "structure": {"cell": {"a": 7.517, "b": 10.39, "c": 12.809}, "sites": [["La", "4a", 0.02, 0.2229, 0.4131], ["La", "4a", 0.0676, 0.0844, 0.9154], ["La", "4a", 0.2367, 0.0476, 0.1739], ["La", "4a", 0.2387, 0.5544, 0.3657], ["W", "4a", 0.0353, 0.3778, 0.1308], ["W", "4a", 0.051, 0.7287, 0.819], ["O", "4a", 0.0011, 0.2928, 0.8162], ["O", "4a", 0.0227, 0.5576, 0.7701], ["O", "4a", 0.0256, 0.2033, 0.081], ["O", "4a", 0.0286, 0.9433, 0.0704], ["O", "4a", 0.0496, 0.5451, 0.2069], ["O", "4a", 0.0986, 0.9474, 0.4814], ["O", "4a", 0.1514, 0.2485, 0.6107], ["O", "4a", 0.1746, 0.6571, 0.9351], ["O", "4a", 0.1747, 0.3042, 0.2485], ["O", "4a", 0.1768, 0.8821, 0.8505], ["O", "4a", 0.1788, 0.8518, 0.2943], ["O", "4a", 0.2509, 0.5897, 0.5556]], "relaxed_in": "r²SCAN", "starting_structure": "a calculated one from the Materials Project"}, "values": {"host_band_gap_eV": 4.75, "stable_charges": [3, 2, 1, 0], "further_charges_may_be_stable": true, "transition_levels": [{"charges": "+3/+2", "above_valence_band_eV": 3.49, "below_conduction_band_eV": 1.25}, {"charges": "+2/+1", "above_valence_band_eV": 3.98, "below_conduction_band_eV": 0.77}, {"charges": "+1/0", "above_valence_band_eV": 4.07, "below_conduction_band_eV": 0.67}], "formation_energy_with_fermi_level_at_valence_band_top_eV": {"+3": -7.22, "+2": -3.73, "+1": 0.25, "0": null}, "formation_energy_with_fermi_level_in_mid_gap_eV": -0.11, "growth_for_these_energies": {"favours_the_defect": "most", "chemical_potentials_from_elements_at_0_K_eV": {"La": -3.88}, "in_equilibrium_with": ["elemental W", "solid La₆WO₁₂ from the Materials Project"]}, "opposite_growth": {"chemical_potentials_from_elements_at_0_K_eV": {"La": -8.02}, "in_equilibrium_with": ["O₂ gas at 1000 K and 1 bar", "solid La₂W₂O₉ (structure by analogy)"], "adds_to_formation_energy_eV": 4.14}, "unpaired_electrons": {"+3": 0, "+2": 1, "+1": null, "0": null}, "capture_of_a_carrier": {"charge_before": 2, "captures": "hole", "zero_phonon_line_eV": 3.49, "relaxation_energy_eV": 1.03, "mean_phonon_energy_meV": 66, "huang_rhys_factor": null, "classical_barrier_to_nonradiative_capture_eV": null, "emission_peak_if_radiative_eV": 2.46, "emission_width_at_300_K_eV": 0.66}}, "ground_state": {"method": "r²SCAN", "program": "our DFT code", "energy_above_hull_meV_per_atom": 7, "magnetic_order": "none"}, "notes_on_the_results": {"notes": ["Aligned by the mean electrostatic potential, HSE06's valence-band top lies 0.69 eV below r²SCAN's, and its conduction-band bottom 0.43 eV above r²SCAN's, whose gap is 3.63 eV with the supercell's settings. These values leave out spin–orbit coupling, which narrows the ground state's gap by 0.09 eV. Unless it is said below, a deep level stays put while those edges move, so its depth changes by that edge's shift.", "At a charge of +3, it has 7 O at 2.29 to 2.55 Å, and one La atom has moved 0.8 Å away from it. At a charge of +2, with one unpaired electron and 70% of the atoms' spin on one W, it has 7 O at 2.29 to 2.62 Å. At a charge of +1, it has 7 O at 2.30 to 2.66 Å. At a charge of 0, with one unpaired electron and 69% of the atoms' spin on one W, it has 7 O at 2.29 to 2.65 Å.", "From its element at 0 K, whatever else that would form, it costs 3.88 eV less.", "Where a closed shell's last filled and first empty orbitals lay close in energy and were at least partly localised, our DFT code relaxed it in r²SCAN both without spin and as a triplet. For the charge of +1, where they lay 0.48 eV apart, the triplet lies 0.09 eV higher than the closed shell. So the spin at +1 is unsure in r²SCAN. No state with opposed spins and no net moment was sought.", "At a charge of +2 the defect can capture a hole from the valence-band top, which frees 3.49 eV. The atoms then move, by 4.6 amu^½ Å in mass-weighted distance, and give 1.03 eV to phonons, so the emission peaks at 2.46 eV. Of that relaxation, 0.27 eV is the correction for the cell's size, mostly for the ions' polarisation beyond it. The motion and its forces are only those within the cell. By the forces that set off that motion, the phonons' mean energy is 66 meV. That makes the band 0.61 eV wide at half its height in the cold, and 0.66 eV at 300 K. The classical barrier to capture and the Huang–Rhys factor are too sensitive to the small forces that were left on the initial structure to be given. Any error in HSE06's gap passes into these energies. Stiff modes rule the phonons' mean energy, and far softer ones the atoms' motion, so a Huang–Rhys factor made from that energy couldn't be trusted. The hole is taken from its band's edge, though by this method it first traps itself in this crystal, by 1.03 eV, which would lower the zero-phonon line by as much. In our tests in GaN, this method's emission peaks were 0.15 to 0.9 eV too low.", "This method gives each carrier all of its band edge's move from r²SCAN to HSE06, or none of it, though a carrier may really take a part. Carriers in a wide orbital are given all of it, which raises the calculated state by 1.7 eV at a charge of −1, and may be too much. So the energy at a charge of −1 turns on that, and isn't settled.", "These numbers aren't settled, and are only for information. With the Fermi level at the valence-band top, the formation energy came out at 10.81 eV at a charge of −1.", "O₂ is taken as no richer than at 1000 K and 1 bar, and all else is at 0 K. With the Fermi level near enough to the valence-band top its energy is below zero, so it would form until it had pushed the Fermi level back.", "The charge +1 is stable by only 0.05 eV, which is within this method's error, so it may not be stable at all. Each charge's spin was chosen at a k-point that splits degenerate levels, and in PBEsol unless another came close there or a triplet was run as above, so a higher one may be the true one. Only its likeliest places were calculated, so a lower one may have been missed. Only the nearest neighbours are listed, so longer bonds may be left out. In such a compound of W, HSE06's gap may be too wide as well as too narrow, and the levels' depths err with it. The edges' error also passes into the formation energies of charged states, and of those with a shallow or localised carrier.", "At some charges this defect may be lower with a carrier that traps itself beside it, since such a trap wasn't sought at every charge. So the values that this is likeliest to change aren't given, and the others are for the structures that were found.", "The remaining notes are on the crystal's structure and ground state.", "The crystal lies 7 meV per atom above another structure of this formula, one from the Materials Project in space group P2_12_12_1 too but with its atoms arranged differently."], "on_the_method": {"known_error": "This sort of defect wasn't checked systematically, but donors' levels deeper than 0.1 eV were 0.4 eV from measured ones on average, and anion vacancies' 0.6 eV; formation energies were 0.5 eV off for Schottky and Frenkel pairs, nearly all in halides, and a like calculation of neutral oxygen vacancies was 0.8 eV off."}}, "run_times": {"this_property": ["Our DFT code, r²SCAN single point (72 atoms, 12 k-points): 78 s on 4 vCPUs (Intel Xeon Platinum 8259CL).", "Our DFT code, HSE06 single point with band energies (72 atoms, 4 k-points, bands at 5 k-points): 13 min on 32 vCPUs (AMD EPYC).", "Our DFT code, r²SCAN single point with band energies (72 atoms, 24 k-points, bands at 4 k-points): 2.6 min on 4 vCPUs (Intel Xeon 6975P-C).", "Our DFT code, r²SCAN DFPT Γ-point phonons, permittivity and Born charges with their ground state (72 atoms, 12 k-points, further k-points of its own for the field's response): 10 min on 16 vCPUs (AMD EPYC).", "pydefect, finite-size charge corrections, 19 runs: 2 to 4 s each on 4 vCPUs, summing to 52 s.", "Our DFT code, r²SCAN relaxation of a supercell's atoms, to compare its spins (145 atoms, 1 k-point, 3 steps): 9.8 min on 4 vCPUs (Intel Xeon).", "Our DFT code, r²SCAN relaxation of a supercell's atoms, to compare its spins (145 atoms, 1 k-point, spin-polarised, 6 steps): 13 min on 16 vCPUs (Intel Xeon).", "Its runs, timed or not, include those on the perfect crystal, and any on an element, but not those behind its hull of competing phases."]}}